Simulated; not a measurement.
{"formula": "Pb2ZrTiO6", "space_group": "P4mm", "property": "point defect", "of": {"defect": "Bi on Pb's site"}, "method": {"name": "HSE06 supercell at one k-point, with the atoms held where r²SCAN left them after a search in PBEsol, and corrected for its size", "program": "VASP 6.6.1, with our DFT code for the band gap and the permittivities, and pydefect 0.10.1 for the correction", "known_error": "Twenty donors' levels were 0.13 eV from measured ones on average, but the eight deeper than 0.1 eV were 0.3 off and the worst 1.2."}, "notes": ["Charges from +1 to −1 were calculated, in a supercell of 80 atoms whose images lie 11.3 Å apart. There, at one mean-value k-point, away from Γ, VASP relaxed eight defect structures with PBEsol, and then, with r²SCAN, the best at each charge that the defect held. A relaxation stops, often at its first step in the second functional, once it is predicted to gain under 4 meV more in the first or 8 meV in the second, and that gain is counted. One that runs out of steps may have up to 50 meV left. The size correction (after Kumagai and Oba) uses a static permittivity of 20 to 161 by axis.", "Spin–orbit coupling is left out, and could move a level in the 6p shell of Bi by half an eV or more, though hardly one in its 6s shell.", "Only the nearest neighbours are listed, so longer bonds may be left out.", "In such a compound of Pb and Ti, HSE06's gap may be too wide as well as too narrow, and the levels' depths err with it.", "The remaining notes are on the crystal's structure and ground state.", "The gap in r²SCAN is typically 20 to 30% too narrow, by our tests.", "With spin–orbit coupling a gap in r²SCAN is usually too narrow, so it needn't be nearer the real one than the gap without."], "caution": "Some of these results are doubtful; see the notes after them.", "values": {"host_band_gap_eV": 3.47, "stable_charges": null, "transition_levels": [{"charges": "+1/0", "above_valence_band_eV": null, "below_conduction_band_eV": null}]}, "structure": {"cell": {"a": 5.646, "c": 4.324}, "sites": [["Pb", "2c", 0.5, 0, 0], ["Zr", "1a", 0, 0, 0.4384], ["Ti", "1b", 0.5, 0.5, 0.4486], ["O", "1a", 0, 0, 0.8948], ["O", "1b", 0.5, 0.5, 0.8516], ["O", "4d", 0.2584, 0.2584, 0.3537]], "relaxed_in": "r²SCAN", "starting_structure": "a calculated one from the Materials Project"}, "ground_state": {"method": "r²SCAN", "program": "our DFT code", "energy_above_hull_meV_per_atom": 21, "magnetic_order": "none"}, "notes_on_the_results": {"notes": ["VASP then ran HSE06 on three of the defect's structures and on the perfect cell, with the atoms held. Those are the states that were stable in r²SCAN or might become so, and the hybrid hasn't tested any other charge. The valence-band top is the perfect cell's highest level, moved by r²SCAN's step from its k-point to the true top, and the gap of 3.5 eV is HSE06's by our DFT code. These values leave out spin–orbit coupling, which narrows the ground state's gap by 0.18 eV.", "The study in r²SCAN has these doubts. An electron traps itself beside it by 0.46 eV, and in the perfect crystal by 0.32 eV, so the defect hardly binds it, and the energy and levels at a charge of 0 aren't counted. The hybrid ran only on its structures, so a level beside a charge of 0 isn't settled here either.", "As the Fermi level rises through the gap, the defect's charge seems to go from +1 to 0. (+1/0) isn't settled: at a charge of 0, the study in r²SCAN, with self-interaction taken out, traps its electron, and the hybrid binds it less than that study does, and by under 0.6 eV if at all, on a structure from that study. Whatever that state's energy, the charges +1 and −1 cross 3.45 eV above the valence-band top and 0.02 eV below the conduction-band bottom, so the donor level is at least that deep. It isn't known whether the defect can turn negative.", "Counting from the valence-band top, the study from r²SCAN's energies, in the same gap, has (+1/0) at 3.01 eV. That study's energy at a charge of 0 isn't plain r²SCAN's, whose self-interaction tends to spread a carrier. The trapped electron's energy is taken from its orbital, as calculated in the same structure without that carrier. Not all of that study's levels are settled.", "At a charge of +1, it has 8 O at 2.29 to 2.90 Å, where Pb had 8 O at 2.52 to 2.90 Å.", "With self-interaction taken out, the study in r²SCAN traps an electron 0.46 eV from the conduction-band bottom, at a charge of 0. Methods can differ by half an eV or more on such a carrier, even on one structure.", "These further numbers aren't settled. A state at a charge of 0 isn't counted, since a carrier is bound less than in r²SCAN with its self-interaction taken out. If it is counted, then by HSE06's own states, at +1, 0 and −1, (+1/0) lies 0.24 eV below the conduction-band bottom.", "No starting structure put a second electron into the first one's distortion, so a state with two may lie lower than any here, which would deepen its level or add one."]}, "run_times": {"this_property": ["Our DFT code, r²SCAN single point (10 atoms, 72 k-points): 4 s on 4 vCPUs (AMD EPYC 9R45).", "Our DFT code, HSE06 single point with band energies (10 atoms, 64 k-points, bands at 2 k-points): 24 s on 16 vCPUs (Intel Xeon 6975P-C).", "Our DFT code, r²SCAN single point with band energies (10 atoms, 175 k-points, bands at 4 k-points): 6 s on 4 vCPUs (AMD EPYC).", "Our DFT code, r²SCAN DFPT Γ-point phonons, permittivity and Born charges with their ground state (10 atoms, 72 k-points, further k-points of its own for the field's response): 61 s on 4 vCPUs (Intel Xeon 6975P-C).", "Our DFT code, r²SCAN DFPT Γ-point phonons with their ground state (10 atoms, 250 k-points): 62 s on 4 vCPUs (Intel Xeon 6975P-C).", "pydefect, finite-size charge corrections, 17 runs: 2 to 4 s each on 4 vCPUs, summing to 49 s.", "Its runs, timed or not, include those on the perfect crystal, and the semilocal search for the defect's structures."]}}